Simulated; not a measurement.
{"title": "Zn dissolved in OsAl", "series": ["Guests in OsAl, on the Al site", "Guests in OsAl, on the Os site", "Zn in intermetallic compounds, on a host atom's site"], "method": "Plane-wave PAW DFT in our DFT code, in a neutral periodic cell of the ideal crystal, of fixed size, at 0 K, with no zero-point energy or spin–orbit coupling. The learned potential PET-MAD-S 1.6 proposed starting structures, and gives none of the values. r²SCAN relaxed them with quicker settings: a 2×2×2 k-mesh, a smearing of 0.2 eV, coarser grids, larger cores for a host's late metals, and plane waves that fade out around 390 eV. r²SCAN's energies are single points at those structures, on a 5×5×5 mesh (interpolated from a coarser one) with that cutoff at 570 eV and a search for lower electronic and magnetic states, and are extrapolated from a smearing of 0.1 eV to none. PBEsol, RPBE and optB86b-vdW gave single points on the coarse mesh, with spin only where r²SCAN has moments and with those structures stretched to each one's own lattice, and take r²SCAN's correction for the mesh.", "definitions": "A solution energy is that of putting one guest atom in the crystal, and is positive where that costs energy. The guest comes from hexagonal close-packed Zn. A removed host atom goes to a reservoir at either of two limits. Each is where the host meets that pure element (hexagonal close-packed Os; face-centred cubic Al) or, if that comes first, where the other element's vacancies cost nothing. Each method has its own limits, which are named as in r²SCAN. These are outer bounds, which ignore antisites, the host's other compounds and any that the guest would form. A relaxation volume is by how much the defect would swell a free crystal, from the cell's pressure. The strain energy is roughly what that swelling would take off the solution energy, and hasn't been taken off. A route's highest saddle includes the making of any vacancy, and so is its activation energy in equilibrium, along its easiest direction. Routes and sites that aren't listed aren't compared, and may be lower.", "known_errors": "These solution energies haven't been checked against measurements. In compounds, activation energies were on average 51% off the measured ones, and 9 of 10 were too high. That misses our mark for the values. In tests, a final mesh 1.6 times as dense moved 9 solution energies by 0.03 eV on average (0.9% of their size, and 0.06 eV at most). Cells of twice the size moved 15 solution energies by 0.05 eV on average (1.4% of their size, and 0.19 eV at most). VASP in our DFT code's place moved 9 solution energies by 0.01 eV on average (0.3% of their size, and 0.03 eV at most).", "doubts": ["Some of these results are doubtful; see the notes after them."], "host": {"name": "OsAl", "structure": "CsCl type", "space_group": "Pm-3m (221)", "r²SCAN lattice constants, Å": [2.998, 2.998, 2.998], "r²SCAN bulk modulus, GPa": 253, "supercell": "108 sites, at least 12.72 Å from their images", "formation energy, eV per atom": {"r²SCAN": -0.44, "PBEsol": -0.35, "RPBE": -0.36, "optB86b-vdW": -0.37}, "r²SCAN mean Bader charges, e": {"Os": -2.29, "Al": 2.29}, "r²SCAN chemical potentials, in eV from the pure elements'": {"Os-rich": {"Os": 0.0, "Al": -0.89}, "Al-rich": {"Os": -0.89, "Al": 0.0}}}, "sites": {"on the Os site": {"solution energy, eV": {"against pure Os": {"r²SCAN": 0.31, "PBEsol": 0.33, "RPBE": 0.38, "optB86b-vdW": 0.37}, "Os-rich": {"r²SCAN": 0.31, "PBEsol": 0.33, "RPBE": 0.38, "optB86b-vdW": 0.37}, "Al-rich": {"r²SCAN": -0.58, "PBEsol": -0.38, "RPBE": -0.34, "optB86b-vdW": -0.36}}, "agreement": "r²SCAN, PBEsol, RPBE and optB86b-vdW put its value against pure Os from 0.31 to 0.38 eV, a spread of 23% of r²SCAN's value.", "in r²SCAN": {"guest's nearest atoms' distances, Å": {"Al": [2.68, 2.68, 2.68, 2.68, 2.68, 2.68, 2.68, 2.68], "Os": [2.97, 2.97, 2.97, 2.97, 2.97, 2.98]}, "guest's Bader charge, e": -0.33, "guest's Bader volume, Å³": 14.5, "guest's moment, μB": 0.0, "relaxation volume, Å³": 1.7, "those distances in the perfect crystal, Å": {"Al": [2.6, 2.6, 2.6, 2.6, 2.6, 2.6, 2.6, 2.6], "Os": [3.0, 3.0, 3.0, 3.0, 3.0, 3.0]}, "guest's distance from the site, Å": 0.0, "largest move of a host atom, Å": 0.08, "strain energy of the fixed cell, eV": 0.0, "atoms around the guest (x y z from it, Å)": "Al 1.55 1.55 1.54; Al 1.55 -1.55 1.54; Al 1.55 1.55 -1.54; Al -1.55 -1.55 1.54; Al 1.55 -1.55 -1.54; Al -1.55 -1.55 -1.54; Al -1.55 1.55 -1.54; Al -1.55 1.55 1.54; Os 0.00 2.97 0.00; Os 2.97 0.00 0.00; Os 0.00 -2.97 0.00; Os -2.97 0.00 0.00; Os 0.00 0.00 -2.97; Os 0.00 0.00 2.98"}}, "on the Al site": {"solution energy, eV": {"against pure Al": {"r²SCAN": 1.82, "PBEsol": 1.67, "RPBE": 1.73, "optB86b-vdW": 1.69}, "Os-rich": {"r²SCAN": 0.94, "PBEsol": 0.96, "RPBE": 1.0, "optB86b-vdW": 0.95}, "Al-rich": {"r²SCAN": 1.82, "PBEsol": 1.67, "RPBE": 1.73, "optB86b-vdW": 1.69}}, "agreement": "r²SCAN, PBEsol, RPBE and optB86b-vdW put its value against pure Al from 1.67 to 1.82 eV, a spread of 8% of r²SCAN's value.", "in r²SCAN": {"guest's nearest atoms' distances, Å": {"Os": [2.59, 2.59, 2.59, 2.59, 2.59, 2.59, 2.59, 2.59], "Al": [3.0, 3.0, 3.0, 3.01, 3.01, 3.01]}, "guest's Bader charge, e": 0.43, "guest's Bader volume, Å³": 9.7, "guest's moment, μB": 0.0, "relaxation volume, Å³": 0.0, "those distances in the perfect crystal, Å": {"Os": [2.6, 2.6, 2.6, 2.6, 2.6, 2.6, 2.6, 2.6], "Al": [3.0, 3.0, 3.0, 3.0, 3.0, 3.0]}, "guest's distance from the site, Å": 0.0, "largest move of a host atom, Å": 0.01, "strain energy of the fixed cell, eV": 0.0, "atoms around the guest (x y z from it, Å)": "Os -1.50 1.50 -1.50; Os 1.50 1.50 -1.50; Os 1.50 -1.50 1.50; Os -1.50 1.50 1.50; Os 1.50 -1.50 -1.50; Os 1.50 1.50 1.50; Os -1.50 -1.50 -1.50; Os -1.50 -1.50 1.50; Al 0.00 0.00 3.00; Al 0.00 0.00 -3.00; Al 3.00 0.00 0.00; Al 0.00 -3.00 0.00; Al 0.00 3.01 0.00; Al -3.01 0.00 0.00"}}}, "compared": {"Os-rich": {"lowest of these sites": {"r²SCAN": "Os site", "PBEsol": "Os site", "RPBE": "Os site", "optB86b-vdW": "Os site"}, "each route's highest saddle over the guest on its lowest site, eV": {"by Os vacancies": {"r²SCAN": 4.26, "PBEsol": 4.27, "RPBE": 3.88, "optB86b-vdW": 4.06}, "by Al vacancies": {"PBEsol": 6.59, "RPBE": 6.06, "optB86b-vdW": 6.21}}, "lowest of these routes": {"r²SCAN": "by Os vacancies", "PBEsol": "by Os vacancies", "RPBE": "by Os vacancies", "optB86b-vdW": "by Os vacancies"}}, "Al-rich": {"lowest of these sites": {"r²SCAN": "Os site", "PBEsol": "Os site", "RPBE": "Os site", "optB86b-vdW": "Os site"}, "each route's highest saddle over the guest on its lowest site, eV": {"by Os vacancies": {"r²SCAN": 3.37, "PBEsol": 3.56, "RPBE": 3.15, "optB86b-vdW": 3.32}, "by Al vacancies": {"PBEsol": 8.71, "RPBE": 8.23, "optB86b-vdW": 8.42}}, "lowest of these routes": {"r²SCAN": "by Os vacancies", "PBEsol": "by Os vacancies", "RPBE": "by Os vacancies", "optB86b-vdW": "by Os vacancies"}}}, "notes_on_the_results": {"doubts": ["The route by Os vacancies has doubts, which its own record lists.", "The route by Al vacancies has doubts, which its own record lists."]}, "run_times": ["r²SCAN relaxation of the perfect supercell, in our DFT code (108 atoms): 31 s on 16 vCPUs (AMD EPYC).", "r²SCAN single points at the full cutoff, on the fine mesh with a search for lower electronic states, and on the coarse mesh, in our DFT code, 3 runs (108 atoms): 36 to 50 s each on one H100.", "single points in PBEsol, RPBE, optB86b-vdW, in our DFT code, 3 runs (108 atoms): 10 to 16 s each on one H100.", "relaxations of a reference crystal or molecule in each functional, in our DFT code, 8 runs (1 to 2 atoms): 6 to 20 s each on 8 vCPUs (AMD EPYC, Intel Xeon).", "a search for single sites' forms with the learned potential PET-MAD-S 1.6, which only proposes structures, 2 runs (108 atoms): 63 to 66 s each on 4 vCPUs (AMD EPYC).", "r²SCAN relaxations of one site, in our DFT code, 2 runs (108 atoms): 41 to 71 s each on 8 vCPUs (AMD EPYC 9755, Intel Xeon 6975P-C)."]}